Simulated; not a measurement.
{"formula": "SnS2", "space_group": "R-3m", "property": "spin–orbit splittings at the band edges", "method": {"name": "r²SCAN with spin–orbit coupling", "program": "dft", "known_error": "In our tests on 11 semiconductors with no atom heavier than tellurium, r²SCAN's split-off energies were typically 5% under the measured ones (in Carrier and Wei, arXiv:cond-mat/0403409), while its gaps are usually too narrow, and its spin splittings have had only one test against measurement (Sakano et al., arXiv:1205.3005)."}, "notes": ["The bands, and so the gap, were made self-consistent with spin–orbit coupling, with no atom moved.", "The crystal has an inversion, which with time reversal keeps every level twofold, so no band's spins are split.", "Coordinates of k are in the reciprocal axes of the conventional cell.", "The remaining notes are on the crystal's structure and ground state.", "The gap in r²SCAN+rVV10 is typically 20 to 30% too narrow, by our tests."], "structure": {"cell": {"a": 3.661, "c": 53.7}, "sites": [["Sn", "3a", 0, 0, 0], ["Sn", "6c", 0, 0, 0.4445], ["S", "6c", 0, 0, 0.1385], ["S", "6c", 0, 0, 0.2494], ["S", "6c", 0, 0, 0.3606]], "relaxed_in": "r²SCAN+rVV10", "starting_structure": "a calculated one from the Materials Cloud three-dimensional crystals database, as copied in the data set Massive Atomic Diversity"}, "values": {"r²SCAN_gap_without_the_coupling_eV": 1.7, "r²SCAN_gap_with_the_coupling_eV": 1.71, "valence_top_at": "near k = (0.09, 0.09, 0)", "conduction_bottom_at": "near k = (0, 0.48, 0.82)", "valence_spin_splitting_meV": 0, "valence_spin_splitting_coefficient_α_eV_Å": 0, "conduction_spin_splitting_meV": 0, "conduction_spin_splitting_coefficient_α_eV_Å": 0}, "measured": ["Measured on SnS2 (2H polytype, hexagonal layered, P-3m1): band gap 2.25 eV (single crystal, 300 K, FTIR optical absorption).", "Measured on SnS2 (berndtite, P-3m1): band gap 2.1 eV."], "ground_state": {"method": "r²SCAN+rVV10", "program": "dft", "energy_above_hull_meV_per_atom": 0, "magnetic_order": "none"}, "notes_on_the_results": {"notes": ["Without the coupling, neither edge is a threefold level that lies clear of the other bands, so no split-off energy is given."]}, "run_times": {"this_property": ["r²SCAN single point, 2 runs (9 atoms): 4 s (200 k-points) and 5 s (49 k-points) on 4 vCPUs (AMD EPYC).", "r²SCAN single point with band energies, 2 runs (9 atoms, 49 k-points): 3 s (bands at 28 k-points) and 11 s (bands at 39 k-points) on 4 vCPUs (AMD EPYC).", "r²SCAN+SOC single point with band energies (9 atoms, 49 k-points, with a search for the band edges): 72 s on 16 vCPUs (AMD EPYC).", "Together these used 21 vCPU-minutes."]}}